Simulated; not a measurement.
{"case": "Cu as an interstitial at the interface of SiO₂ on Si(110), graded model", "method": "The results below are calculated by density functional theory, and not measured. Each follows the name of its functional. The learned potential PET-MAD relaxed 265 starting structures. From its lowest, the roomiest holes, forms found in other regions and displacements of the best, r²SCAN in our DFT code (PAW, 500 eV, Gaussian smearing of 0.1 eV) relaxed 50 to 0.02 eV/Å on a shifted 3×3 k-mesh, and gave the listed sites' values on 6×5. The slab has a dipole correction. Its two ends are held, at the distance that PET-MAD's relaxation or else the clean cell gave, unless r²SCAN's stress across it was over 0.3 GPa and so reset that. HSE06, also in our DFT code, ran on the whole cell at r²SCAN's structures. Its value is its difference from r²SCAN on 3×3, added to r²SCAN's. Taking that on 2×2 instead moves the energies and shifts that are given by up to 0.12 eV. For the lower density, only each region's lowest site, and any undistorted rival of a distorted one, were relaxed again by r²SCAN in a wider cell, with spin where they had it and values on 3×3. The meshes leave a change of under about 0.03 eV between the densities unresolved. A site has spin only where a moment is given, but HSE06 also allows it on the others that have no wide gap. Nothing has spin–orbit coupling.", "check_against_measurements": "This method failed its check against measurements: at Si/SiO₂, r²SCAN missed six segregation energies from silicon's interior by 0.46 eV (root mean square), binding all five donors and acceptors 0.4 to 0.5 eV too weakly, and HSE06 did no better. Four energies that involve the oxide's interior put the dopant 2.5 to 4.6 eV too high there, and five potential steps missed measured changes in the band offset, mostly at unknown densities of dopant, by 1.06 eV, against 0.64 eV for guessing no change. No measurement tested the offsets themselves, which site is lowest, or any interface but SiO₂ on Si and on SiC.", "numerical_checks": "In 13 cases at insulators, r²SCAN single points in VASP came within 0.06 eV of our DFT code's for one segregation energy each and any shift, and a finer k-mesh moved those by up to 0.03 eV. A longer search found one lower site for that energy, of N by 0.18 eV, and a form of Se in Si that only a dense sheet can take.", "limits": "This is one ordered interface at 0 K, with one dopant atom in each cell. It has no steps, dislocations, vacancies, clusters or second phases, which can dominate a real sample, and nothing tests whether so much of the dopant would dissolve.", "interface": "Calculated figures here are r²SCAN's, unless another method is named. The slab has 30 Å of Si(110), at r²SCAN's lattice constant (a = 5.444 Å), under 16 Å of SiO₂. The oxide is one small network of SiO₄ tetrahedra, of about 2.3 g/cm³ on average, which stands in for the glass but repeats with the cell. The middle of its widest cage is about 2.9 Å from the nearest atom. No bond dangles, and hydrogen closes both outer faces. The cell has six Si atoms that bond both to O and to the semiconductor, with which they are counted. They lie over 1.9 Å of height, and of them four have one O neighbour and two have three O neighbours. Three O atoms each bridge two of them. It is from 176 networks that were annealed by switching bonds under a model of springs. Of the denser ones with this bonding, the learned potential PET-MAD picked and annealed four of low energy, and r²SCAN's energies chose among those. A real interface has many local structures, and this is only one. It was relaxed in r²SCAN with its top free, and its outer atoms at both ends are held from then on. Two dozen coolings of 3 ps with PET-MAD, which began at 700 to 1900 K, all returned to it.", "definitions": "The segregation energy is that of the cell with Cu on the lowest site found at the interface, less that with it on the lowest found in one side's interior, both as an interstitial. It is negative where the dopant prefers the interface, which reaches from about 4.1 Å under the boundary to 3.4 Å over it. The boundary is the height at which Si, below, meets SiO₂. The energies in sites count from that lowest site at the interface. Every cell is neutral and has one dopant, so in an interior too the dopants form a sheet. Its carriers can pass to the other side, 1 to 2 nm away, so that reference isn't a bulk crystal's at a set Fermi level. The shift, or potential step, is the rise that the dopant gives to the bands of SiO₂ against those of Si, from the electrostatic potential at each side's deep atoms. Cu was also tried in place of O or Si, with DFT only where the potential put that near the lowest. Sites that replace different atoms are compared at the chemical potentials that the crystals Si and SiO₂ set, which is the oxygen-poor limit, with silica or germania in the quartz form.", "warnings": ["Some of these results are doubtful; see the notes after them."], "dopant_density_in_1e14_per_cm2": 1.59, "segregation_energy_eV": {"from the interior of Si": {"r2SCAN": -0.05, "HSE06": -0.02}, "from the interior of SiO₂": {"r2SCAN": null, "HSE06": null}}, "potential_step_eV": {"r2SCAN": -0.31, "HSE06": -0.33}, "lowest_site_at_the_interface": {"relaxed_in": "r2SCAN", "place": "the interface", "sort": "as an interstitial", "height_over_the_boundary_A": -3.0, "neighbours": "9 Si at 2.40 to 2.87 Å"}, "partition_energy_eV": {"inside SiO₂ less inside Si": {"r2SCAN": null, "HSE06": null}}, "at_a_lower_density_in_r2SCAN": {"dopant_density_in_1e14_per_cm2": 0.8, "segregation_energy_eV": {"from the interior of Si": -0.06, "from the interior of SiO₂": null}, "potential_step_eV": -0.21, "neighbours_at_the_interface": "9 Si at 2.39 to 2.86 Å"}, "over_all_sorts_of_site_in_r2SCAN": {"lowest_sort": {"at the interface": "in place of O", "inside Si": "as an interstitial"}, "segregation_energy_eV": {"from the interior of Si": -0.27}, "potential_step_eV": -0.58}, "sites": [{"relaxed_in": "r2SCAN", "place": "the interior of Si", "sort": "as an interstitial", "height_over_the_boundary_A": -14.7, "neighbours": "10 Si at 2.41 to 2.76 Å", "counts_as_the_interface": false, "energy_eV": {"r2SCAN": 0.05, "HSE06": 0.02}}, {"relaxed_in": "r2SCAN", "place": "the interface", "sort": "as an interstitial", "height_over_the_boundary_A": -3.5, "neighbours": "8 Si at 2.35 to 2.80 Å", "counts_as_the_interface": true, "energy_eV": {"r2SCAN": 0.09}, "potential_step_eV": {"r2SCAN": -0.12}}, {"relaxed_in": "r2SCAN", "place": "the interface", "sort": "as an interstitial", "height_over_the_boundary_A": -3.3, "neighbours": "9 Si at 2.38 to 2.84 Å", "counts_as_the_interface": true, "energy_eV": {"r2SCAN": 0.06, "HSE06": 0.04}, "potential_step_eV": {"r2SCAN": -0.12, "HSE06": -0.14}}, {"relaxed_in": "r2SCAN", "place": "the interface", "sort": "as an interstitial", "height_over_the_boundary_A": -3.3, "neighbours": "7 Si at 2.34 to 2.70 Å", "counts_as_the_interface": true, "energy_eV": {"r2SCAN": 0.08}, "potential_step_eV": {"r2SCAN": -0.29}}, {"relaxed_in": "r2SCAN", "place": "the interface", "sort": "as an interstitial", "height_over_the_boundary_A": -3.0, "neighbours": "9 Si at 2.40 to 2.87 Å", "counts_as_the_interface": true, "energy_eV": {"r2SCAN": 0.0, "HSE06": 0.0}, "potential_step_eV": {"r2SCAN": -0.31, "HSE06": -0.33}}, {"relaxed_in": "r2SCAN", "place": "the interface", "sort": "in place of O", "height_over_the_boundary_A": 0.0, "neighbours": "1 O at 2.06 Å and 2 Si at 2.23 to 2.27 Å", "replaces_atom": 159, "moved_off_that_site_A": 1.1, "counts_as_the_interface": true, "energy_eV": {"r2SCAN": -0.22, "HSE06": -0.31}, "potential_step_eV": {"r2SCAN": -0.58, "HSE06": -0.44}}, {"relaxed_in": "r2SCAN", "place": "the interface", "sort": "in place of O", "height_over_the_boundary_A": 0.1, "neighbours": "1 O at 2.05 Å and 2 Si at 2.21 to 2.24 Å", "replaces_atom": 137, "moved_off_that_site_A": 0.8, "moment_muB": {"r2SCAN": 1.0}, "counts_as_the_interface": true, "energy_eV": {"r2SCAN": -0.19}, "potential_step_eV": {"r2SCAN": -0.5}}, {"relaxed_in": "r2SCAN", "place": "the interior of SiO₂", "sort": "in place of O", "height_over_the_boundary_A": 6.0, "neighbours": "1 O at 2.15 Å and 2 Si at 2.23 to 2.25 Å", "replaces_atom": 174, "moved_off_that_site_A": 0.9, "moment_muB": {"r2SCAN": 1.0}, "counts_as_the_interface": false, "energy_eV": {"r2SCAN": 1.57}}, {"relaxed_in": "r2SCAN", "place": "the interior of SiO₂", "sort": "in place of O", "height_over_the_boundary_A": 6.8, "neighbours": "1 O at 2.08 Å and 2 Si at 2.22 to 2.28 Å", "replaces_atom": 131, "moved_off_that_site_A": 1.2, "largest_move_of_another_atom_A": 0.7, "moment_muB": {"r2SCAN": 1.0}, "counts_as_the_interface": false, "energy_eV": {"r2SCAN": 1.6}, "raises_the_upper_ends_levels_against_the_lowers_by_eV": {"r2SCAN": 0.43}}, {"relaxed_in": "r2SCAN", "place": "the interior of SiO₂", "sort": "as an interstitial", "height_over_the_boundary_A": 9.9, "neighbours": "1 O at 2.24 Å", "moment_muB": {"r2SCAN": 1.0}, "counts_as_the_interface": false, "energy_eV": {"r2SCAN": 1.99}, "raises_the_upper_ends_levels_against_the_lowers_by_eV": {"r2SCAN": -0.52}}, {"relaxed_in": "r2SCAN", "place": "the interior of SiO₂", "sort": "as an interstitial", "height_over_the_boundary_A": 10.4, "neighbours": "1 O at 2.18 Å", "moment_muB": {"r2SCAN": 1.0}, "counts_as_the_interface": false, "energy_eV": {"r2SCAN": 1.98, "HSE06": null}, "raises_the_upper_ends_levels_against_the_lowers_by_eV": {"r2SCAN": -0.66}}], "change_in_an_electrons_potential_energy": {"about": "In r²SCAN, with the dopant on that lowest site: the median over the other atoms in slices of 4 Å, against the deep atoms of Si.", "height_over_the_boundary_A": [-29, -25, -21, -18, -14, -10, -6, -2, 2, 6, 10, 14], "eV": [0.0, 0.0, 0.0, 0.0, -0.02, -0.05, -0.14, -0.29, -0.3, -0.31, -0.31, -0.31]}, "why_null": ["For r²SCAN's segregation energy from SiO₂, HSE06's segregation energy from SiO₂, r²SCAN's partition energy, HSE06's partition energy and the lower density's energy from SiO₂: such values for the interior of SiO₂ missed measurements by 2.5 eV or more, so the calculated energies in the oxide are given only in sites.", "For an energy in sites: a run gave no sound result."], "structures": {"about": "Cartesian positions in Å, both relaxed in r²SCAN. The doped one has the lowest site at the interface, and began from PET-MAD's relaxed structure. Atoms count from 1.", "cell": [[6.668, 0.0, 0.0], [0.0, 9.4299, 0.0], [0.0, 0.0, 60.9979]], "boundary_z": 37.82, "held_atoms": [91, 92, 93, 94, 95, 96, 97, 98, 99, 100, 101, 102, 118, 120, 124, 126, 127, 128, 129, 130, 133, 145, 156, 165], "clean": ["Si 0.567 1.468 48.106", "Si 3.583 3.421 53.250", "Si 2.363 8.650 47.657", "Si 4.360 9.141 45.310", "Si 5.279 6.269 39.639", "Si 2.171 5.567 36.552", "Si 3.274 2.391 34.633", "Si 5.557 3.110 34.696", "Si 3.353 0.015 34.574", "Si 1.094 6.248 34.591", "Si 5.528 5.514 34.767", "Si 1.155 8.598 34.629", "Si 2.209 3.135 32.686", "Si 4.441 6.265 32.781", "Si 4.466 8.627 32.688", "Si 2.220 5.480 32.687", "Si 0.011 0.001 32.736", "Si 6.649 2.363 32.731", "Si 5.549 5.493 30.831", "Si 5.548 3.136 30.798", "Si 1.115 8.644 30.801", "Si 1.103 6.286 30.785", "Si 3.342 9.411 30.773", "Si 3.331 2.338 30.779", "Si 4.442 6.275 28.891", "Si 4.449 8.631 28.855", "Si 0.001 9.424 28.873", "Si 2.218 3.134 28.862", "Si 2.218 5.494 28.866", "Si 6.663 2.351 28.872", "Si 3.331 2.349 26.940", "Si 5.553 3.135 26.946", "Si 3.334 9.421 26.936", "Si 1.108 6.279 26.943", "Si 5.553 5.492 26.959", "Si 1.111 8.637 26.946", "Si 2.220 3.136 25.016", "Si 4.443 6.279 25.029", "Si 4.444 8.636 25.014", "Si 2.220 5.494 25.019", "Si 6.666 9.423 25.021", "Si 6.665 2.350 25.020", "Si 5.554 5.494 23.101", "Si 5.554 3.136 23.095", "Si 1.110 8.638 23.095", "Si 1.109 6.280 23.094", "Si 3.332 9.423 23.091", "Si 3.332 2.350 23.093", "Si 4.443 6.280 21.173", "Si 4.444 8.638 21.168", "Si 6.666 9.424 21.170", "Si 2.221 3.137 21.169", "Si 2.220 5.495 21.170", "Si 6.666 2.352 21.170", "Si 3.332 2.352 19.244", "Si 5.555 3.138 19.245", "Si 3.332 9.424 19.244", "Si 1.109 6.282 19.245", "Si 5.555 5.495 19.247", "Si 1.110 8.639 19.245", "Si 2.221 3.139 17.319", "Si 4.444 6.282 17.321", "Si 4.444 8.639 17.319", "Si 2.221 5.496 17.320", "Si 6.666 9.426 17.320", "Si 6.666 2.353 17.320", "Si 5.555 5.497 15.396", "Si 5.555 3.140 15.395", "Si 1.110 8.640 15.395", "Si 1.110 6.283 15.395", "Si 3.333 9.426 15.395", "Si 3.333 2.354 15.395", "Si 4.444 6.284 13.471", "Si 4.444 8.641 13.470", "Si 6.667 9.427 13.471", "Si 2.222 3.140 13.470", "Si 2.222 5.498 13.471", "Si 6.667 2.355 13.471", "Si 3.334 2.355 11.547", "Si 5.555 3.142 11.547", "Si 3.333 9.428 11.547", "Si 1.110 6.285 11.547", "Si 5.556 5.499 11.547", "Si 1.111 8.642 11.547", "Si 2.221 3.143 9.626", "Si 4.444 6.286 9.626", "Si 4.446 8.642 9.626", "Si 2.223 5.499 9.626", "Si 6.666 9.430 9.626", "Si 0.001 2.356 9.626", "Si 5.557 5.501 7.713", "Si 5.557 3.143 7.713", "Si 1.111 8.644 7.713", "Si 1.111 6.287 7.713", "Si 3.334 0.000 7.713", "Si 3.334 2.357 7.713", "H 4.857 5.996 6.500", "H 6.257 2.648 6.500", "H 0.411 9.139 6.500", "H 1.811 5.792 6.500", "H 4.034 8.935 6.500", "H 2.634 2.852 6.500", "Si 6.418 1.852 45.154", "Si 0.259 4.402 48.715", "Si 2.346 7.737 43.420", "Si 0.923 7.784 38.429", "Si 4.346 6.399 36.691", "Si 4.501 8.812 36.525", "Si 3.590 4.908 43.981", "Si 5.688 4.008 41.790", "Si 1.596 2.778 43.025", "Si 2.206 3.159 36.647", "Si 0.143 9.240 36.651", "Si 5.937 0.711 50.585", "Si 6.625 2.201 36.651", "Si 3.734 1.757 40.960", "Si 3.093 8.274 40.574", "Si 1.174 1.818 52.686", "Si 0.315 7.496 45.558", "Si 0.372 7.428 51.647", "Si 2.491 6.385 49.655", "Si 5.752 4.823 45.959", "Si 5.042 5.104 50.980", "Si 3.822 0.589 52.675", "Si 3.871 2.070 37.960", "H 0.418 1.732 53.941", "H 3.541 4.177 54.505", "H 4.339 8.832 53.365", "H 0.593 7.793 53.045", "O 2.201 0.548 52.576", "O 5.015 1.116 44.850", "O 0.981 3.002 48.362", "O 2.069 3.185 52.666", "O 5.935 1.126 49.021", "O 5.844 4.786 47.569", "O 6.095 4.271 50.087", "O 3.858 0.455 37.638", "O 2.616 3.622 43.957", "O 5.730 4.968 40.485", "O 2.706 6.184 43.600", "O 0.297 1.226 46.535", "O 1.432 5.500 48.815", "O 6.576 8.674 50.731", "O 1.759 0.462 48.503", "O 5.826 6.357 51.617", "O 5.037 2.548 41.501", "O 6.431 7.404 39.507", "O 0.169 1.768 51.427", "O 3.801 5.553 50.061", "O 0.154 5.900 45.423", "O 2.452 1.995 41.908", "O 3.427 9.274 46.617", "O 2.141 8.436 39.276", "O 6.182 3.418 45.329", "O 4.240 5.125 45.458", "O 4.500 4.187 52.180", "O 5.511 8.101 45.724", "O 1.756 6.862 51.020", "O 5.438 2.569 37.777", "O 0.974 8.060 44.201", "O 3.535 8.634 44.030", "O 4.030 6.973 40.387", "O 2.147 8.062 41.863", "O 1.219 7.853 46.839", "O 4.214 1.937 53.514", "O 4.800 4.745 42.921", "O 0.532 3.767 42.305", "O 4.002 0.166 40.816", "O 3.408 2.334 39.487", "O 2.989 7.616 48.728", "O 1.357 6.344 37.779", "O 4.891 5.794 38.137", "O 4.431 0.701 51.171", "O 0.819 1.691 43.951"], "doped": ["Si 0.576 1.468 48.108", "Si 3.583 3.422 53.251", "Si 2.378 8.652 47.659", "Si 4.376 9.140 45.318", "Si 5.296 6.251 39.635", "Si 2.173 5.563 36.522", "Si 3.245 2.415 34.585", "Si 5.536 3.128 34.643", "Si 3.337 0.036 34.534", "Si 1.080 6.255 34.570", "Si 5.515 5.568 34.738", "Si 1.132 8.595 34.615", "Si 2.183 3.161 32.636", "Si 4.424 6.287 32.745", "Si 4.442 8.641 32.625", "Si 2.204 5.502 32.657", "Si 0.008 0.004 32.631", "Si 6.630 2.378 32.667", "Si 5.531 5.509 30.793", "Si 5.526 3.155 30.742", "Si 1.127 8.633 30.715", "Si 1.092 6.281 30.742", "Si 3.334 9.434 30.711", "Si 3.308 2.359 30.732", "Si 4.429 6.290 28.849", "Si 4.441 8.643 28.799", "Si -0.015 9.439 28.814", "Si 2.202 3.146 28.812", "Si 2.206 5.501 28.821", "Si 6.649 2.364 28.824", "Si 3.320 2.358 26.892", "Si 5.541 3.146 26.898", "Si 3.324 9.432 26.885", "Si 1.097 6.291 26.899", "Si 5.542 5.503 26.917", "Si 1.102 8.648 26.896", "Si 2.211 3.146 24.970", "Si 4.434 6.288 24.985", "Si 4.436 8.645 24.966", "Si 2.210 5.504 24.975", "Si 6.658 9.433 24.972", "Si 6.656 2.361 24.974", "Si 5.547 5.503 23.056", "Si 5.547 3.146 23.048", "Si 1.102 8.647 23.047", "Si 1.102 6.290 23.050", "Si 3.325 9.432 23.043", "Si 3.324 2.359 23.046", "Si 4.438 6.288 21.128", "Si 4.438 8.646 21.120", "Si 6.660 9.432 21.122", "Si 2.215 3.145 21.122", "Si 2.214 5.503 21.125", "Si 6.659 2.360 21.123", "Si 3.327 2.359 19.197", "Si 5.550 3.145 19.198", "Si 3.328 9.431 19.196", "Si 1.105 6.288 19.199", "Si 5.549 5.503 19.201", "Si 1.104 8.646 19.197", "Si 2.217 3.145 17.272", "Si 4.440 6.288 17.274", "Si 4.439 8.645 17.272", "Si 2.217 5.502 17.274", "Si 6.663 9.431 17.272", "Si 6.662 2.359 17.273", "Si 5.552 5.502 15.349", "Si 5.553 3.144 15.347", "Si 1.107 8.645 15.347", "Si 1.107 6.288 15.348", "Si 3.330 9.431 15.346", "Si 3.329 2.359 15.347", "Si 4.442 6.287 13.423", "Si 4.442 8.645 13.422", "Si 6.665 9.431 13.422", "Si 2.220 3.144 13.422", "Si 2.219 5.502 13.423", "Si 6.664 2.358 13.422", "Si 3.332 2.358 11.499", "Si 5.554 3.144 11.498", "Si 3.331 9.431 11.498", "Si 1.109 6.287 11.498", "Si 5.555 5.501 11.499", "Si 1.109 8.644 11.499", "Si 2.221 3.144 9.577", "Si 4.443 6.287 9.577", "Si 4.445 8.643 9.577", "Si 2.223 5.500 9.577", "Si 6.666 9.431 9.577", "Si 0.000 2.357 9.577", "Si 5.557 5.501 7.663", "Si 5.557 3.143 7.663", "Si 1.111 8.644 7.663", "Si 1.111 6.287 7.663", "Si 3.334 0.000 7.663", "Si 3.334 2.357 7.663", "H 4.857 5.996 6.450", "H 6.257 2.648 6.450", "H 0.411 9.139 6.450", "H 1.811 5.792 6.450", "H 4.034 8.935 6.450", "H 2.634 2.852 6.450", "Si 6.438 1.848 45.149", "Si 0.262 4.400 48.714", "Si 2.362 7.733 43.422", "Si 0.961 7.722 38.453", "Si 4.345 6.413 36.667", "Si 4.494 8.821 36.528", "Si 3.608 4.899 43.964", "Si 5.698 3.990 41.774", "Si 1.610 2.765 43.009", "Si 2.197 3.172 36.608", "Si 0.185 9.224 36.732", "Si 5.939 0.711 50.585", "Si 6.620 2.202 36.628", "Si 3.742 1.750 40.938", "Si 3.129 8.256 40.581", "Si 1.174 1.818 52.686", "Si 0.330 7.493 45.557", "Si 0.372 7.428 51.647", "Si 2.491 6.385 49.656", "Si 5.767 4.815 45.952", "Si 5.042 5.104 50.979", "Si 3.822 0.589 52.675", "Si 3.850 2.088 37.931", "H 0.418 1.732 53.941", "H 3.541 4.177 54.505", "H 4.339 8.833 53.365", "H 0.593 7.793 53.045", "O 2.201 0.548 52.576", "O 5.033 1.113 44.850", "O 0.990 3.001 48.369", "O 2.069 3.185 52.666", "O 5.941 1.124 49.020", "O 5.849 4.774 47.563", "O 6.095 4.272 50.084", "O 3.826 0.474 37.610", "O 2.635 3.613 43.932", "O 5.736 4.928 40.454", "O 2.724 6.179 43.592", "O 0.313 1.229 46.535", "O 1.430 5.504 48.814", "O 6.577 8.674 50.732", "O 1.767 0.461 48.505", "O 5.826 6.357 51.617", "O 5.043 2.532 41.493", "O 6.472 7.365 39.537", "O 0.169 1.769 51.427", "O 3.799 5.549 50.061", "O 0.170 5.897 45.427", "O 2.459 1.976 41.889", "O 3.449 9.278 46.629", "O 2.188 8.382 39.273", "O 6.207 3.416 45.317", "O 4.257 5.112 45.442", "O 4.500 4.187 52.180", "O 5.527 8.099 45.727", "O 1.757 6.862 51.021", "O 5.414 2.584 37.725", "O 0.984 8.050 44.194", "O 3.545 8.630 44.044", "O 4.071 6.957 40.419", "O 2.175 8.066 41.865", "O 1.241 7.856 46.831", "O 4.214 1.937 53.514", "O 4.818 4.741 42.902", "O 0.542 3.749 42.290", "O 4.023 0.162 40.792", "O 3.414 2.339 39.469", "O 2.996 7.616 48.731", "O 1.364 6.291 37.784", "O 4.894 5.828 38.123", "O 4.432 0.701 51.171", "O 0.839 1.682 43.946", "Cu -0.921 0.630 34.750"]}, "notes_on_the_results": {"warnings": ["At the interface r²SCAN puts Cu 0.22 eV lower in place of O, so the main values aren't those of its lowest site.", "In r²SCAN a site at the interface is only 0.06 eV over the interface's lowest and gives a shift of −0.12 eV, so the shift hangs on which is taken.", "In r²SCAN a site at the interface is only 0.09 eV over the interface's lowest and gives a shift of −0.12 eV, so the shift hangs on which is taken.", "The doped cell has a partly filled band. So its step includes the band bending in Si by any carriers that balance the dopant's charge, and isn't a change in the band offset."]}, "run_times": ["r²SCAN relaxation in our DFT code, 58 runs (174 to 349 atoms): 93 to 2,701 s each on 16 vCPUs (AMD EPYC).", "search of the dopant's sites with the learned potential PET-MAD (174 atoms): 559 s on 16 vCPUs (Intel Xeon).", "r²SCAN single point in our DFT code, 26 runs (2 to 349 atoms): 4 to 524 s each on 16 vCPUs (AMD EPYC).", "r²SCAN single point in our DFT code, 7 runs (174 to 349 atoms): 329 to 671 s each on 32 vCPUs (AMD EPYC).", "HSE06 single point in our DFT code, 5 runs (174 to 175 atoms): 158 to 209 s each on 32 vCPUs (AMD EPYC).", "HSE06 single point in our DFT code, 5 runs (174 to 175 atoms): 313 to 476 s each on 60 vCPUs (AMD EPYC, Intel Xeon).", "HSE06 single point in our DFT code, 3 runs (2 to 174 atoms): 7 to 115 s each on 16 vCPUs (AMD EPYC).", "run in our DFT code that needed a larger machine, 3 runs (174 to 175 atoms): 256 to 839 s each on 60 vCPUs (AMD EPYC, Intel Xeon).", "run in our DFT code that needed a larger machine (175 atoms): 513 s on 32 vCPUs (AMD EPYC).", "r²SCAN relaxation in our DFT code (349 atoms): 572 s on 32 vCPUs (AMD EPYC).", "r²SCAN band edges of a bulk crystal in our DFT code, 2 runs (2 atoms): 4 to 5 s each on 16 vCPUs (AMD EPYC).", "HSE06 band edges of a bulk crystal in our DFT code (2 atoms): 6 s on 16 vCPUs (AMD EPYC)."]}